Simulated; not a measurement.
{"formula": "CuSO4·3H2O", "space_group": "Cc", "property": "band gap and magnetic moments under pressure", "method": {"name": "r²SCAN, from cells of slightly less and more volume with the shape and atoms relaxed, at 0 K", "program": "dft", "known_error": "In our tests of r²SCAN on nine mostly stiff crystals without moments, the gap's dE/d ln V was on average 1.0 eV from the measured one and its dE/dP 7 meV per GPa, though a soft crystal's error per GPa can be many times that, and those tests say nothing of a magnet's slopes."}, "notes": ["The remaining notes are on the crystal's structure and ground state.", "r²SCAN can choose the wrong magnetic order, or give one to a crystal that really has none."], "caution": "Some of these results are doubtful; see the notes after them.", "values": {"gap_slope_with_pressure_meV_per_GPa": -7.1, "gap_slope_with_log_volume_eV": 0.3, "least_direct_gap_slope_with_log_volume_eV": 0.27, "log_moment_slope_with_log_volume": 0.02, "hydrostatic_bulk_modulus_GPa": 43.0}, "structure": {"cell": {"a": 5.506, "b": 13.119, "c": 7.347, "beta": 96.1}, "sites": [["Cu", "4a", 0, 0.1349, 0], ["H", "4a", 0.0591, 0.3329, 0.5271], ["H", "4a", 0.0843, 0.1028, 0.3506], ["H", "4a", 0.1982, 0.3103, 0.7235], ["H", "4a", 0.2378, 0.1964, 0.2873], ["H", "4a", 0.345, 0.0829, 0.79], ["H", "4a", 0.3808, 0.0295, 0.9841], ["S", "4a", 0.2411, 0.3866, 0.083], ["O", "4a", 0.0227, 0.446, 0.1175], ["O", "4a", 0.1718, 0.1295, 0.2503], ["O", "4a", 0.1785, 0.3049, 0.9487], ["O", "4a", 0.2117, 0.3061, 0.5905], ["O", "4a", 0.3119, 0.0912, 0.9184], ["O", "4a", 0.337, 0.3338, 0.2575], ["O", "4a", 0.4293, 0.4543, 0.0198]], "relaxed_in": "r²SCAN", "starting_structure": "a measured one from the Crystallography Open Database"}, "ground_state": {"method": "r²SCAN", "program": "dft", "energy_above_hull_meV_per_atom": 0, "band_gap_eV": 1.53, "magnetic_order": "ferromagnetic", "kind_of_order_is_decided_in_this_method": false}, "notes_on_the_results": {"notes": ["With 2% less and more volume (steps of 0.02 in ln V), and the shape and atoms relaxed, in the same magnetic order, the pressure changes by +0.91 and −0.81 GPa, which is a bulk modulus of 43.0 GPa. Each 1% of volume changes a by 0.43%, b by 0.43% and c by 0.13%, and the angles too.", "The r²SCAN gap changes by −7 meV when squeezed and by +5 meV when stretched, so dE/d ln V is 0.30 eV and dE/dP is −7.1 meV per GPa.", "The least direct gap changes by −6 meV when squeezed and by +4 meV when stretched, so its dE/d ln V is 0.27 eV and its dE/dP is −6.3 meV per GPa.", "The integral of the spin density's size, which is 0.07 μB per atom, changes by −0.05% when squeezed and by +0.05% when stretched, so d ln m/d ln V is 0.02. The net moment doesn't change.", "A slope of under 1 eV in the volume is within the method's error, so even its sign is unsure.", "The remaining notes are on the crystal's structure and ground state.", "The magnetic order is undecided, since the lowest states are too close to rank with confidence.", "The gap depends on the order: in r²SCAN and on the same k-points, another state, with opposed spins and no net moment, has a gap that is 0.16 eV wider.", "Without a U, the gap in r²SCAN of a compound with moments on an open d shell can be several times too narrow."]}, "run_times": {"this_property": ["r²SCAN relaxation in a fixed cell, 7 runs (30 atoms, 160 k-points, spin-polarised): from 36 s (1 step) to 2.0 min (8 steps) on 16 vCPUs (AMD EPYC), summing to 9.5 min.", "r²SCAN single point with band energies, 3 runs (30 atoms, 160 k-points, bands at 49 k-points, spin-polarised): 36 to 62 s each on 16 vCPUs (AMD EPYC), summing to 2.4 min.", "Together these used 3.2 vCPU-hours."]}}